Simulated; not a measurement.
{"formula": "Y2RhAu", "space_group": "P4/mmm", "property": "orbital make-up of the electronic states", "method": {"name": "r²SCAN, with Löwdin's projections of the states", "program": "our DFT code", "known_error": "In our tests on 61 crystals, our DFT code and VASP agreed within 0.05 eV on a centre and 1 point on a share nine times in ten, but another choice of orbitals often changes a share by 10 to 60% of itself, and typically moves a centre by 0.1 eV, or by 0.3 for an early metal's d and 0.7 for a metal's p."}, "notes": ["Our DFT code projects the states on free atoms' orbitals, made orthogonal by Löwdin's method, and our own script averages over energy, so counts and shares are approximate.", "A shell's centre is the mean energy of the middle 80% of its filled states, over all its element's atoms, and its marks are the means around their 10% and 90% points. Its count includes its share of the bonds, so a formally empty shell has one too.", "Energies are from the Fermi level, and states are counted down to −12 eV, or −17 for Y 4d. A shell may have gaps between its marks, so its centre is a mean and needn't be a level. Weight in a distant band can pull a mark far out, and the centre too.", "Densities of states are of both spins, and are converged to about 5%, except beside narrow peaks and in dips. Those at the Fermi level are averaged over about 0.1 eV, so beside a steep edge they take in its tail.", "The rest of the states lies in shells that aren't named, such as most elements' outer s, or in no orbital, as between the atoms. Most metals' empty p shells aren't projected on, so their neighbours' counts and shares take in part of that weight.", "The d shell of Y is wide enough to take in part of the neighbours' states, so its weight in the filled states and at the Fermi level can be too high.", "These states are calculated without spin–orbit coupling, which would split Au 5d."], "structure": {"cell": {"a": 4.95, "c": 3.512}, "sites": [["Y", "2e", 0, 0.5, 0.5], ["Rh", "1a", 0, 0, 0], ["Au", "1c", 0.5, 0.5, 0]], "relaxed_in": "r²SCAN", "starting_structure": "a calculated one from the Alexandria database"}, "values": {"filled_shells": {"Y 4d": {"electrons_per_atom": 2.1, "centre_eV": -2.53, "lower_mark_eV": -5.5, "upper_mark_eV": -0.4}, "Rh 4d": {"electrons_per_atom": 8.4, "centre_eV": -2.22, "lower_mark_eV": -3.0, "upper_mark_eV": -1.3}, "Au 5d": {"electrons_per_atom": 9.5, "centre_eV": -5.35, "lower_mark_eV": -5.7, "upper_mark_eV": -4.5}}, "states_at_the_fermi_level_per_eV_per_atom": 0.56, "mean_states_per_eV_per_atom_in_ranges_from_the_fermi_level": {"−1.5 to 0 eV": 0.5, "−0.3 to 0 eV": 0.54, "0 to 0.3 eV": 0.62, "0 to 1.5 eV": 0.77}, "shares_at_the_fermi_level_percent": {"Y 4d": 48, "Rh 4d": 21, "Au 5d": 4, "the rest": 26}, "states_at_the_fermi_level_per_eV_per_atom_of_its_element": {"Y 4d": 0.54, "Rh 4d": 0.47, "Au 5d": 0.093}}, "ground_state": {"method": "r²SCAN", "program": "our DFT code", "energy_above_hull_meV_per_atom": 55, "magnetic_order": "none"}, "notes_on_the_results": {"notes": ["Within 1.5 eV of the Fermi level the density of states, per eV and atom and averaged over about 0.1 eV, is highest (1.14) at the upper end of that range. Within 1.5 eV of the Fermi level it is lowest (0.37) at −1.10 eV."]}, "run_times": {"this_property": ["Our DFT code, r²SCAN single point with density of states (4 atoms, 490 k-points, 3,211-point k-mesh for the density of states): 14 s on 4 vCPUs (AMD EPYC)."]}}